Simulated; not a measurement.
{"formula": "CePdGeH", "space_group": "P4/nmm", "property": "plasma frequency and Fermi velocity", "method": {"name": "r²SCAN", "program": "The DFT code and BoltzTraP2 26.3.1", "known_error": "In our tests on 28 metals, its plasma frequencies missed the measured ones by 13% in the median and were mostly too high, most of all in the magnets Fe and FeSn, at 1.7 and 2.6 times the measured."}, "notes": ["BoltzTraP2 interpolated the bands from 1072 irreducible k-points. The sums over the Fermi surface are at 300 K, without spin–orbit coupling, averaged over magnetic domains. The plasma frequency is Drude's, unscreened. All electrons are taken to have one mean free path λ, which isn't calculated. Correlations that make electrons heavier are left out.", "These are the figures of the magnetic order that is given, and can change much with that order.", "Where Ce's 4f states lie at the Fermi level, their correlation can make the real velocity and plasma frequency far lower.", "The remaining notes are on the crystal's structure and ground state.", "r²SCAN leaves the 4f electron of trivalent Ce at the Fermi level, which can make an insulator a metal. A partly filled 4f shell has several states in r²SCAN, and a calculation can end in one that is up to 0.1 eV per atom above the lowest.", "r²SCAN can give a metal moments that are too large, or that the real one lacks, and can choose the wrong order."], "caution": "The crystal's structure or ground state is in some doubt; see the notes after the results.", "structure": {"origin_choice": 2, "cell": {"a": 4.204, "c": 7.569}, "sites": [["Ce", "2c", 0.25, 0.25, 0.3393], ["Pd", "2a", 0.75, 0.25, 0], ["Ge", "2c", 0.25, 0.25, 0.8123], ["H", "2b", 0.75, 0.25, 0.5]], "relaxed_in": "r²SCAN", "starting_structure": "a calculated one, made by putting other elements into a structure from the Materials Project or the Crystallography Open Database and relaxing it with the learned potential PET-OMat"}, "values": {"plasma_frequency_eV": 3.32, "rms_fermi_velocity_1e5_m_per_s": 3.53, "resistivity_times_mean_free_path_1e-16_ohm_m2": 17.0, "lowest_plasma_frequency_eV": 2.54, "highest_plasma_frequency_eV": 3.66, "resistivity_times_mean_free_path_along_best_axis_1e-16_ohm_m2": 14.0, "resistivity_times_mean_free_path_along_worst_axis_1e-16_ohm_m2": 29.6}, "ground_state": {"method": "r²SCAN", "program": "dft", "energy_above_hull_meV_per_atom": 8, "magnetic_order": "antiferromagnetic", "kind_of_order_is_decided_in_this_method": false}, "notes_on_the_results": {"notes": ["The plasma frequency is 3.66 eV in the ab plane and 2.54 along c, with a root mean square of 3.32. On their own k-mesh, these sums have 0.57 states per eV and atom at the Fermi level.", "The resistivity times λ is 14.0 × 10⁻¹⁶ Ω m² in the ab plane and 29.6 along c, with a harmonic mean of 17.0.", "The remaining notes are on the crystal's structure and ground state.", "The magnetic order is undecided, since the lowest states are too close to rank with confidence.", "A distortion to a lower symmetry strains the crystal by up to 0.3%, which is averaged out in the structure that is given."]}, "run_times": {"this_property": ["r²SCAN single point with band energies, 6 runs (8 atoms, 648 k-points, spin-polarised): from 3.6 min to 6.7 min (both of those: bands at 320 k-points) on 16 vCPUs (Intel Xeon), summing to 30 min.", "BoltzTraP2, band interpolation and Boltzmann transport, 3 runs (8 atoms, 10 bands): from 4 s (154 irreducible k-points) to 8 s (1,072 irreducible k-points) on 4 vCPUs (Intel Xeon), summing to 17 s.", "Together these used 7.9 vCPU-hours."]}}